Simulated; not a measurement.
{"title": "Infrared bands before and after a step. First ligand exchange, on α-cristobalite SiO₂(101) with 4.9 single silanols per nm²: SiMe₂(NMe₂)₂ binds at O–H and loses NMe₂ as HNMe₂", "sort": "first ligand exchange", "process": "Steps of this sort occur in an inhibitor's adsorption for area-selective deposition. These molecules and this surface are one of many combinations that were calculated for comparison, and need not be a working process.", "equation": "O–H* + SiMe₂(NMe₂)₂ → O–SiMe₂(NMe₂)* + HNMe₂", "notation": "A star marks what is bound to the surface. Me is methyl and NMe₂ is dimethylamido.", "surface": "α-cristobalite SiO₂(101) with 4.9 single silanols per nm²", "molecules": ["SiMe₂(NMe₂)₂, bis(dimethylamino)dimethylsilane", "HNMe₂, dimethylamine"], "series": [{"series": "on several surfaces: SiMe₂(NMe₂)₂ binds at X–H and loses NMe₂ as HNMe₂", "what_changes": "the surface", "here": "α-cristobalite SiO₂(101) with 4.9 single silanols per nm²"}, {"series": "on α-cristobalite SiO₂(101) with 4.9 single silanols per nm²: SiMe₂L₂ binds at O–H and loses L as HL", "what_changes": "the ligand L", "here": "NMe₂"}, {"series": "on α-cristobalite SiO₂(101) with 4.9 single silanols per nm²: a precursor of Si binds at O–H and loses NMe₂ as HNMe₂", "what_changes": "the rest of the precursor", "here": "SiMe₂(NMe₂)₂"}, {"series": "on α-cristobalite SiO₂(101) with 4.9 single silanols per nm²: SiMe₂(NMe₂)₂ binds at O–H and loses L as HL", "what_changes": "which ligand L reacts", "here": "NMe₂"}], "method": {"structures": "The slab was cut from the bulk crystal, with two sheets of tetrahedra. Its lowest layers are held at the bulk's places, and their cut bonds are capped with H. Its top was annealed with the learned potential PET-MAD-S 1.6, and r²SCAN+rVV10 then chose among several forms. The cell has r²SCAN+rVV10's own lattice constants. A learned potential (or in a few steps a rule) proposed the step's product, and r²SCAN+rVV10 in our DFT code relaxed it and the surface before the step. Lower forms may exist. The periodic cell is 12.86 by 12.86 Å at 99°, with about 10 Å of vacuum along z. For this record each method relaxed all but the 40 held atoms again, in that same cell, by our quasi-Newton optimiser on VASP's forces, to 0.015 eV/Å unless a doubt says otherwise.", "dft": "Plane-wave PAW DFT in VASP 6.6.1, with a cutoff of 520 eV, the Γ point alone, Gaussian smearing of 0.01 eV, a dipole correction, and no spin unless a note says so. A value is r²SCAN+rVV10's unless it names another method.", "vibrations": "Each method's force constants are from central differences of its forces, at ±0.03 Å, or ±0.015 Å for an H on C, N, O, F or another H. Only the atoms whose positions are listed move: the added and the reacting groups, some other groups whose bond to H the step stretches, shortens or turns, and some of the atoms that hold them. The others are held in place, and atoms that a translation of the slab relates share their constants.", "bands": "A band gathers nearby modes with one assignment, and gives their summed intensity and their mean wavenumber, weighted by the intensities of r²SCAN+rVV10's modes. Another method's modes, and those with every moving H replaced by D, are matched by overlap, and left out where that is poor. Modes under 300 cm⁻¹ aren't given, nor the slab's own, nor most that are dark because like groups move out of phase. A band's coupling is the kinetic energy that the held neighbours would have as free masses, as a share of its own. It's stated from 4%, where the band is less sure, and the band is left out from 8%, or from 30% for a ligand's own motion. Some that are given still lie among the slab's own phonons, and would mix with them.", "assignments": "Our code makes the assignments, by each bond's share of the potential energy and the bends' kinetic energies. Shares are rough for bends, and for bonds in a ring or a bridge, so a name with a share under half is unsure too. “On” lists a group's bonded neighbours, and a dash says nothing of a bond's order. Symmetric and antisymmetric compare a bridge's bonds to like atoms, and otherwise the like bonds of the atom that is named first. A skeletal bend changes the directions of the named atom's bonds to heavy atoms. Its share is scaled down above 1100 cm⁻¹, where such motion is mostly recoil. A group is called hydrogen-bonded if its H points towards a C, N, O or F within 2.2 Å, and weakly so within 2.6 Å. Those limits are 2.3 and 2.9 Å for a heavier chalcogen or halogen, and 1.8 and 2.05 Å for a hydride. A force constant is the Cartesian one between the bond's two atoms, along the bond, and not a valence one.", "intensities": "An intensity is the usual double-harmonic one, per mole of cells, for only the named directions of the field. The normal one is from the slope of the whole cell's dipole, so it includes the slab's screening, and is that for a field in the vacuum. That slope is found from the forces in fields of ±0.1 V/Å in PBEsol, and otherwise from the displacements. The in-plane one sums both directions, from PBEsol's Born charges by perturbation theory, with no dipole correction. These are rough on so few k-points, and what their sum misses zero by is taken off the slab's own heavy atoms. ", "anharmonicity": "“With anharmonicity” is an estimate for stretches of H, which takes each bond as a Morse oscillator whose exponent is from DFT's forces at ±0.06 Å, with one exponent for all of a carbon's H. It's rough for hydrogen-bonded groups."}, "known_errors": ["Against 27 measured bands of groups on oxides and nitrides, mostly as powders or films, r²SCAN+rVV10's wavenumbers (with anharmonicity for stretches of H, and otherwise harmonic) are a median 1.5% off, or 27 cm⁻¹, with 11 too high. 25 are within 6%, and the worst is 9% off. Of 24 differences of 20 cm⁻¹ or more between like bands, 19 have the right sign, and their median error is 60%. 2 more measured bands couldn't be matched with a calculated one. 1 hadn't finished, and couldn't turn the verdict. That missed our marks, which were a median of 2.5%, nine in ten within 6%, four signs in five, and differences to 50%.", "Intensities weren't checked on surfaces. In 21 measured bands of 8 small gases, r²SCAN+rVV10's are a median 18% off, and lie between 0.7 and 1.6 times the measured ones, which are themselves unsure by 10 to 20%.", "The former's intensities of over 10 km/mol changed by a median of under 1% (at most 87%).", "The former's intensities of over 10 km/mol changed by a median 3% (at most 25%).", "Wavenumbers are unscaled, and are for this one structure at rest, with its periodic images moving in phase. Overtones, Fermi resonances, line widths, temperature, other conformers and sites, and coupling to groups that are held are all left out."], "before_the_step": {"moving_atoms": "Si₄H₄O₄", "modes_given": "12 of 36", "bands": [{"assignment": "O–H stretch of weakly hydrogen-bonded OH on Si", "at": "O105 O106", "modes": 2, "harmonic_per_cm": {"r²SCAN+rVV10": 3773, "rev-vdW-DF2": 3622, "PBEsol": 3589}, "with_anharmonicity_per_cm": 3582, "harmonic_with_D_per_cm": 2748, "bond_Å": {"r²SCAN+rVV10": 0.964, "rev-vdW-DF2": 0.976, "PBEsol": 0.979}, "force_constant_eV_per_Å2": 48.9, "hydrogen_bond": "2.55 Å from H to O"}, {"assignment": "O–H stretch of weakly hydrogen-bonded OH on Si", "at": "O97 O98", "modes": 2, "harmonic_per_cm": {"r²SCAN+rVV10": 3697, "rev-vdW-DF2": 3539, "PBEsol": 3492}, "with_anharmonicity_per_cm": 3499, "harmonic_with_D_per_cm": 2693, "bond_Å": {"r²SCAN+rVV10": 0.968, "rev-vdW-DF2": 0.981, "PBEsol": 0.985}, "force_constant_eV_per_Å2": 47.1, "hydrogen_bond": "2.30 Å from H to O"}, {"assignment": "bend of OH on Si", "at": "O97 O98", "share_percent": 62, "mixed_with": "Si–O stretch of OH on Si (20%); motion of the slab's own bonds (17%)", "modes": 2, "harmonic_per_cm": {"r²SCAN+rVV10": 982, "rev-vdW-DF2": 976, "PBEsol": 991}}, {"assignment": "Si–O stretch of OH on Si", "at": "O97 O98 O105 O106", "share_percent": 55, "mixed_with": "bend of OH on Si (26%); motion of the slab's own bonds (19%)", "modes": 6, "harmonic_per_cm": {"r²SCAN+rVV10": 916, "rev-vdW-DF2": 895, "PBEsol": 906}, "range_per_cm": [890, 957], "by_field_per_cm": {"normal": 924, "in_plane": 911}, "harmonic_with_D_per_cm": 879, "bond_Å": {"r²SCAN+rVV10": 1.63, "rev-vdW-DF2": 1.645, "PBEsol": 1.641}, "force_constant_eV_per_Å2": 26.3}], "strongest_left_out_for_their_coupling": ["torsion of OH on Si"], "agreement": "rev-vdW-DF2's wavenumbers lie a mean 2.8% below r²SCAN+rVV10's, and it agrees on the order of 2 of 2 pairs of bands 20 to 200 cm⁻¹ apart. PBEsol's wavenumbers lie a mean 2.6% below r²SCAN+rVV10's, and it agrees on the order of 2 of 2 pairs of bands 20 to 200 cm⁻¹ apart.", "positions_Å": "Si73 4.94 7.49 11.13; Si74 1.21 10.66 11.13; Si81 4.99 12.28 11.49; Si82 1.27 15.45 11.49; O97 5.18 8.17 12.60; O98 1.45 11.35 12.60; H101 6.09 8.13 12.93; H102 2.36 11.31 12.93; O105 4.64 11.54 12.91; O106 0.92 14.72 12.91; H109 5.03 10.68 13.07; H110 1.30 13.85 13.07"}, "after_the_step": {"moving_atoms": "Si₅C₄H₁₅NO₄", "modes_given": "48 of 87", "bands": [{"assignment": "O–H stretch of weakly hydrogen-bonded OH on Si", "at": "O97", "modes": 1, "harmonic_per_cm": {"r²SCAN+rVV10": 3704, "rev-vdW-DF2": 3553, "PBEsol": 3534}, "with_anharmonicity_per_cm": 3505, "harmonic_with_D_per_cm": 2698, "bond_Å": {"r²SCAN+rVV10": 0.968, "rev-vdW-DF2": 0.98, "PBEsol": 0.982}, "force_constant_eV_per_Å2": 47.3, "hydrogen_bond": "2.30 Å from H to O"}, {"assignment": "O–H stretch of hydrogen-bonded OH on Si", "at": "O106", "modes": 1, "harmonic_per_cm": {"r²SCAN+rVV10": 3554, "rev-vdW-DF2": 3381, "PBEsol": 3264}, "with_anharmonicity_per_cm": 3336, "harmonic_with_D_per_cm": 2590, "normal_intensity_km_per_mol": {"r²SCAN+rVV10": 0.5, "rev-vdW-DF2": 0.3, "PBEsol": 0.2}, "bond_Å": {"r²SCAN+rVV10": 0.976, "rev-vdW-DF2": 0.989, "PBEsol": 0.997}, "force_constant_eV_per_Å2": 44.0, "hydrogen_bond": "2.07 Å from H to O"}, {"assignment": "antisymmetric C–H stretch of CH₃ on N", "at": "C131 C133", "modes": 2, "harmonic_per_cm": {"r²SCAN+rVV10": 3111, "rev-vdW-DF2": 3029, "PBEsol": 3034}, "range_per_cm": [3106, 3115], "with_anharmonicity_per_cm": 2985, "harmonic_with_D_per_cm": 2305, "normal_intensity_km_per_mol": {"r²SCAN+rVV10": 1.2, "rev-vdW-DF2": 0.8, "PBEsol": 3.2}, "in_plane_intensity_km_per_mol": {"PBEsol": 27}, "bond_Å": {"r²SCAN+rVV10": 1.092, "rev-vdW-DF2": 1.1, "PBEsol": 1.103}, "force_constant_eV_per_Å2": 30.3}, {"assignment": "antisymmetric C–H stretch of CH₃ on Si", "at": "C114 C118", "modes": 4, "harmonic_per_cm": {"r²SCAN+rVV10": 3100, "rev-vdW-DF2": 3016, "PBEsol": 3039}, "range_per_cm": [3092, 3106], "with_anharmonicity_per_cm": 2973, "harmonic_with_D_per_cm": 2293, "normal_intensity_km_per_mol": {"r²SCAN+rVV10": 8.7, "rev-vdW-DF2": 8.4, "PBEsol": 2.5}, "in_plane_intensity_km_per_mol": {"PBEsol": 10}, "bond_Å": {"r²SCAN+rVV10": 1.094, "rev-vdW-DF2": 1.103, "PBEsol": 1.103}, "force_constant_eV_per_Å2": 30.1}, {"assignment": "antisymmetric C–H stretch of CH₃ on N", "at": "C131 C133", "modes": 2, "harmonic_per_cm": {"r²SCAN+rVV10": 3042, "rev-vdW-DF2": 2958, "PBEsol": 2981}, "range_per_cm": [3042, 3048], "with_anharmonicity_per_cm": 2916, "harmonic_with_D_per_cm": 2252, "normal_intensity_km_per_mol": {"r²SCAN+rVV10": 15, "rev-vdW-DF2": 11, "PBEsol": 8.3}, "in_plane_intensity_km_per_mol": {"PBEsol": 35}, "bond_Å": {"r²SCAN+rVV10": 1.096, "rev-vdW-DF2": 1.105, "PBEsol": 1.106}, "force_constant_eV_per_Å2": 29.0}, {"assignment": "symmetric C–H stretch of CH₃ on Si", "at": "C114 C118", "modes": 2, "harmonic_per_cm": {"r²SCAN+rVV10": 3015, "rev-vdW-DF2": 2937, "PBEsol": 2951}, "with_anharmonicity_per_cm": 2887, "harmonic_with_D_per_cm": 2167, "normal_intensity_km_per_mol": {"r²SCAN+rVV10": 3.2, "rev-vdW-DF2": 3.0, "PBEsol": 3.2}, "in_plane_intensity_km_per_mol": {"PBEsol": 3.5}, "bond_Å": {"r²SCAN+rVV10": 1.094, "rev-vdW-DF2": 1.103, "PBEsol": 1.104}, "force_constant_eV_per_Å2": 30.1}, {"assignment": "symmetric C–H stretch of CH₃ on N", "at": "C131 C133", "modes": 2, "harmonic_per_cm": {"r²SCAN+rVV10": 2973, "rev-vdW-DF2": 2896, "PBEsol": 2912}, "range_per_cm": [2969, 2976], "with_anharmonicity_per_cm": 2847, "harmonic_with_D_per_cm": 2138, "normal_intensity_km_per_mol": {"r²SCAN+rVV10": 33, "rev-vdW-DF2": 35, "PBEsol": 31}, "in_plane_intensity_km_per_mol": {"PBEsol": 30}, "bond_Å": {"r²SCAN+rVV10": 1.098, "rev-vdW-DF2": 1.106, "PBEsol": 1.107}, "force_constant_eV_per_Å2": 28.5}, {"assignment": "O–H stretch of hydrogen-bonded OH on Si", "at": "O98", "modes": 1, "harmonic_per_cm": {"r²SCAN+rVV10": 2454, "rev-vdW-DF2": 2285, "PBEsol": 1928}, "harmonic_with_D_per_cm": 1811, "bond_Å": {"r²SCAN+rVV10": 1.033, "rev-vdW-DF2": 1.05, "PBEsol": 1.082}, "force_constant_eV_per_Å2": 22.5, "hydrogen_bond": "1.59 Å from H to N"}, {"assignment": "antisymmetric deformation of CH₃ on N", "at": "C131 C133", "modes": 4, "harmonic_per_cm": {"r²SCAN+rVV10": 1496, "rev-vdW-DF2": 1452, "PBEsol": 1430}, "range_per_cm": [1480, 1509], "harmonic_with_D_per_cm": 1074, "normal_intensity_km_per_mol": {"r²SCAN+rVV10": 10, "rev-vdW-DF2": 9.3, "PBEsol": 15}, "in_plane_intensity_km_per_mol": {"PBEsol": 57}}, {"assignment": "umbrella of CH₃ on N", "at": "C131 C133", "mixed_with": "antisymmetric deformation of CH₃ on Si (17%)", "modes": 2, "harmonic_per_cm": {"r²SCAN+rVV10": 1454, "rev-vdW-DF2": 1415, "PBEsol": 1388}, "range_per_cm": [1432, 1462], "harmonic_with_D_per_cm": 1104, "normal_intensity_km_per_mol": {"r²SCAN+rVV10": 1.9, "rev-vdW-DF2": 2.6, "PBEsol": 5.7}, "in_plane_intensity_km_per_mol": {"PBEsol": 11}}, {"assignment": "antisymmetric deformation of CH₃ on Si", "at": "C114 C118", "modes": 4, "harmonic_per_cm": {"r²SCAN+rVV10": 1445, "rev-vdW-DF2": 1406, "PBEsol": 1381}, "range_per_cm": [1437, 1449], "harmonic_with_D_per_cm": 1042, "normal_intensity_km_per_mol": {"r²SCAN+rVV10": 5.3, "rev-vdW-DF2": 4.8, "PBEsol": 7.9}, "in_plane_intensity_km_per_mol": {"PBEsol": 15}}, {"assignment": "rock of CH₃ on N", "at": "C131 C133", "share_percent": 30, "mixed_with": "bend of OH on Si (24%); umbrella of CH₃ on Si (24%)", "modes": 1, "harmonic_per_cm": {"r²SCAN+rVV10": 1284, "PBEsol": 1234}, "normal_intensity_km_per_mol": {"r²SCAN+rVV10": 8.8, "PBEsol": 0.0}, "in_plane_intensity_km_per_mol": {"PBEsol": 57}}, {"assignment": "bend of OH on Si", "at": "O98", "share_percent": 49, "mixed_with": "umbrella of CH₃ on Si (29%)", "modes": 1, "harmonic_per_cm": {"r²SCAN+rVV10": 1279}}, {"assignment": "umbrella of CH₃ on Si", "at": "C114 C118", "share_percent": 66, "mixed_with": "rock of CH₃ on N (20%)", "modes": 2, "harmonic_per_cm": {"r²SCAN+rVV10": 1274, "rev-vdW-DF2": 1242, "PBEsol": 1219}, "range_per_cm": [1272, 1277], "harmonic_with_D_per_cm": 1016, "normal_intensity_km_per_mol": {"r²SCAN+rVV10": 11, "rev-vdW-DF2": 14, "PBEsol": 28}, "in_plane_intensity_km_per_mol": {"PBEsol": 65}}, {"assignment": "rock of CH₃ on N", "at": "C131 C133", "modes": 1, "harmonic_per_cm": {"r²SCAN+rVV10": 1181, "rev-vdW-DF2": 1150, "PBEsol": 1168}}, {"assignment": "antisymmetric N–C stretch of CH₃ on N", "at": "C131 C133", "share_percent": 54, "mixed_with": "rock of CH₃ on N (24%)", "modes": 1, "harmonic_per_cm": {"r²SCAN+rVV10": 1152, "rev-vdW-DF2": 1123, "PBEsol": 1137}, "bond_Å": {"r²SCAN+rVV10": 1.469, "rev-vdW-DF2": 1.474, "PBEsol": 1.468}, "force_constant_eV_per_Å2": 18.8}, {"assignment": "rock of CH₃ on N", "at": "C131 C133", "share_percent": 72, "modes": 1, "harmonic_per_cm": {"r²SCAN+rVV10": 1115, "rev-vdW-DF2": 1083, "PBEsol": 1064}, "harmonic_with_D_per_cm": 852}, {"assignment": "antisymmetric Si–O stretch of O on two Si", "at": "O105", "modes": 1, "harmonic_per_cm": {"r²SCAN+rVV10": 1107, "rev-vdW-DF2": 1069, "PBEsol": 1082}, "harmonic_with_D_per_cm": 1109, "bond_Å": {"r²SCAN+rVV10": 1.621, "rev-vdW-DF2": 1.633, "PBEsol": 1.63}, "force_constant_eV_per_Å2": 26.2}, {"assignment": "rock of CH₃ on N", "at": "C131 C133", "share_percent": 55, "mixed_with": "antisymmetric N–C stretch of CH₃ on N (34%)", "modes": 1, "harmonic_per_cm": {"r²SCAN+rVV10": 1073, "rev-vdW-DF2": 1039, "PBEsol": 1034}, "harmonic_with_D_per_cm": 827}, {"assignment": "torsion of OH on Si", "at": "O98", "share_percent": 73, "modes": 1, "harmonic_per_cm": {"r²SCAN+rVV10": 1060, "rev-vdW-DF2": 1049}}, {"assignment": "bend of OH on Si", "at": "O106", "modes": 1, "harmonic_per_cm": {"r²SCAN+rVV10": 1045, "rev-vdW-DF2": 1042, "PBEsol": 1070}, "harmonic_with_D_per_cm": 795}, {"assignment": "Si–O stretch of OH on Si", "at": "O97 O98", "share_percent": 65, "mixed_with": "motion of the slab's own bonds (17%); bend of OH on Si (16%)", "modes": 2, "harmonic_per_cm": {"r²SCAN+rVV10": 969, "rev-vdW-DF2": 948, "PBEsol": 963}, "range_per_cm": [966, 973], "bond_Å": {"r²SCAN+rVV10": 1.618, "rev-vdW-DF2": 1.632, "PBEsol": 1.626}, "force_constant_eV_per_Å2": 26.9}, {"assignment": "symmetric N–C stretch of CH₃ on N", "at": "C131 C133", "share_percent": 68, "modes": 1, "harmonic_per_cm": {"r²SCAN+rVV10": 952, "rev-vdW-DF2": 922, "PBEsol": 936}, "bond_Å": {"r²SCAN+rVV10": 1.469, "rev-vdW-DF2": 1.475, "PBEsol": 1.468}, "force_constant_eV_per_Å2": 18.7}, {"assignment": "Si–O stretch of OH on Si", "at": "O97 O106", "share_percent": 70, "mixed_with": "motion of the slab's own bonds (16%)", "modes": 2, "harmonic_per_cm": {"r²SCAN+rVV10": 911, "rev-vdW-DF2": 883, "PBEsol": 896}, "range_per_cm": [908, 915], "by_field_per_cm": {"normal": 915, "in_plane": 910}, "harmonic_with_D_per_cm": 919, "bond_Å": {"r²SCAN+rVV10": 1.629, "rev-vdW-DF2": 1.643, "PBEsol": 1.638}, "force_constant_eV_per_Å2": 26.2}, {"assignment": "rock of CH₃ on Si", "at": "C114 C118", "share_percent": 70, "modes": 2, "harmonic_per_cm": {"r²SCAN+rVV10": 845, "rev-vdW-DF2": 827, "PBEsol": 814}, "range_per_cm": [840, 859], "by_field_per_cm": {"normal": 858, "in_plane": 843}, "harmonic_with_D_per_cm": 743}, {"assignment": "antisymmetric Si–C stretch of CH₃ on Si", "at": "C114 C118", "share_percent": 56, "mixed_with": "rock of CH₃ on Si (20%); skeletal bend at Si on two C, N and O (19%)", "modes": 1, "harmonic_per_cm": {"r²SCAN+rVV10": 807, "rev-vdW-DF2": 790, "PBEsol": 792}, "harmonic_with_D_per_cm": 724, "bond_Å": {"r²SCAN+rVV10": 1.852, "rev-vdW-DF2": 1.863, "PBEsol": 1.857}, "force_constant_eV_per_Å2": 15.7}, {"assignment": "rock of CH₃ on Si", "at": "C114 C118", "modes": 1, "harmonic_per_cm": {"r²SCAN+rVV10": 741, "rev-vdW-DF2": 730, "PBEsol": 712}, "harmonic_with_D_per_cm": 577, "normal_intensity_km_per_mol": {"r²SCAN+rVV10": 1.6, "rev-vdW-DF2": 1.3, "PBEsol": 1.8}}, {"assignment": "symmetric Si–O stretch of O on two Si", "at": "O105", "share_percent": 30, "mixed_with": "symmetric Si–C stretch of CH₃ on Si (27%); motion of the slab's own bonds (16%)", "coupling_percent": 6, "modes": 1, "harmonic_per_cm": {"r²SCAN+rVV10": 725, "rev-vdW-DF2": 707, "PBEsol": 705}, "normal_intensity_km_per_mol": {"r²SCAN+rVV10": 0.0, "rev-vdW-DF2": 0.2, "PBEsol": 1.5}, "bond_Å": {"r²SCAN+rVV10": 1.627, "rev-vdW-DF2": 1.64, "PBEsol": 1.636}, "force_constant_eV_per_Å2": 25.5}, {"assignment": "symmetric Si–C stretch of CH₃ on Si", "at": "C114 C118", "share_percent": 35, "mixed_with": "Si–N stretch of N on two C and Si (32%)", "coupling_percent": 4, "modes": 1, "harmonic_per_cm": {"r²SCAN+rVV10": 588, "rev-vdW-DF2": 565, "PBEsol": 567}, "harmonic_with_D_per_cm": 530, "normal_intensity_km_per_mol": {"r²SCAN+rVV10": 1.1, "rev-vdW-DF2": 1.4, "PBEsol": 3.9}, "bond_Å": {"r²SCAN+rVV10": 1.852, "rev-vdW-DF2": 1.863, "PBEsol": 1.857}, "force_constant_eV_per_Å2": 15.7}, {"assignment": "skeletal bend at N on two C and Si", "at": "N132", "share_percent": 41, "mixed_with": "skeletal bend at Si on two C, N and O (36%)", "coupling_percent": 6, "modes": 1, "harmonic_per_cm": {"r²SCAN+rVV10": 420, "rev-vdW-DF2": 410, "PBEsol": 420}, "harmonic_with_D_per_cm": 380}], "strongest_left_out_for_their_coupling": ["Si–N stretch of N on two C and Si", "rock of CH₃ on Si", "torsion of OH on Si", "skeletal bend at N on two C and Si", "skeletal bend at Si on two C, N and O"], "agreement": "rev-vdW-DF2's wavenumbers lie a mean 2.8% below r²SCAN+rVV10's, and it agrees on the order of 70 of 71 pairs of bands 20 to 200 cm⁻¹ apart. PBEsol's wavenumbers lie a mean 3.4% below r²SCAN+rVV10's, and it agrees on the order of 68 of 70 pairs of bands 20 to 200 cm⁻¹ apart."}, "difference_spectrum": {"about": "r²SCAN+rVV10's harmonic spectrum of the moving groups alone, after the step less before, for a field along the normal, with Gaussian lines 20 cm⁻¹ wide at half height. These are its largest peaks above 1010 cm⁻¹ that come from the bands given, each as the km/mol of one line of the same height. A band that only shifts makes a loss beside a gain, though one of the two can be too low or too weak to be listed. Gases aren't included. Nor are any groups that were held, whose intensities can change by as much or more, as an adsorbate screens or turns them.", "peaks": [{"per_cm": 3773, "mostly": "O–H stretch of weakly hydrogen-bonded OH on Si"}, {"per_cm": 3696, "mostly": "O–H stretch of weakly hydrogen-bonded OH on Si"}, {"per_cm": 3101, "gain": 8.8, "mostly": "antisymmetric C–H stretch of CH₃ on Si"}, {"per_cm": 3042, "gain": 15, "mostly": "antisymmetric C–H stretch of CH₃ on N"}, {"per_cm": 2972, "mostly": "symmetric C–H stretch of CH₃ on N"}, {"per_cm": 2454, "mostly": "O–H stretch of hydrogen-bonded OH on Si"}, {"per_cm": 1495, "gain": 8.1, "mostly": "antisymmetric deformation of CH₃ on N"}, {"per_cm": 1449, "gain": 5.4, "mostly": "antisymmetric deformation of CH₃ on Si"}, {"per_cm": 1279, "mostly": "bend of OH on Si"}, {"per_cm": 1181, "mostly": "rock of CH₃ on N"}, {"per_cm": 1108, "mostly": "antisymmetric Si–O stretch of O on two Si"}, {"per_cm": 1066, "mostly": "torsion of OH on Si"}], "held_groups": "By PBEsol's forces in fields of ±0.1 V/Å, and with each bond as a local mode, the held bonds' stretches' summed normal intensity goes from 24 to 19 km/mol for 4 O–H."}, "run_times": ["r²SCAN+rVV10 relaxation in VASP, after a rough warm-up in PBEsol, 2 runs (112 to 129 atoms): 509 to 2,260 s each on 32 vCPUs (AMD EPYC, Intel Xeon).", "r²SCAN+rVV10 force constants and dipole derivatives by finite differences in VASP, after a rough warm-up in PBEsol, 14 runs (112 to 129 atoms): 931 to 8,705 s each on 32 vCPUs (AMD EPYC, Intel Xeon).", "rev-vdW-DF2 relaxation in VASP, after a rough warm-up in PBEsol, 2 runs (112 to 129 atoms): 1,349 to 3,358 s each on 16 vCPUs (AMD EPYC).", "rev-vdW-DF2 force constants and dipole derivatives by finite differences in VASP, after a rough warm-up in PBEsol, 10 runs (112 to 129 atoms): 891 to 8,146 s each on 16 vCPUs (AMD EPYC, Intel Xeon).", "PBEsol relaxation in VASP, after a rough warm-up in PBEsol, 2 runs (112 to 129 atoms): 649 to 1,783 s each on 16 vCPUs (AMD EPYC).", "PBEsol force constants and dipole derivatives by finite differences in VASP, after a rough warm-up in PBEsol, 10 runs (112 to 129 atoms): 567 to 4,340 s each on 16 vCPUs (AMD EPYC, Intel Xeon).", "PBEsol Born charges by perturbation theory in VASP, after a rough warm-up in PBEsol, 2 runs (112 to 129 atoms): 2,656 to 4,519 s each on 16 vCPUs (Intel Xeon).", "PBEsol forces in two fields along the normal in VASP, after a rough warm-up in PBEsol, 2 runs (112 to 129 atoms): 276 to 407 s each on 16 vCPUs (AMD EPYC, Intel Xeon)."]}